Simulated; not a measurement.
{"formula": "BaRu2AsP", "space_group": "I4mm", "property": "relaxed structure and formation energy", "method": {"name": "r²SCAN", "program": "dft", "known_error": "On compounds other than oxides and halides in our tests, it missed measured formation enthalpies by 0.06 eV per atom and volumes by 1.6% on average. Its competing phases and elements may have used any of our builds. Put on one zero, their energies agreed within 0.13 meV per atom in nine of ten, but about one magnetic run in fifty ended in another state."}, "notes": ["A learned potential took the relaxation's first steps, and DFT finished it. No distortion of lower symmetry was looked for, except any that an order of spins or orbitals brings, so the crystal may be unstable against one.", "The hull is built from a list of measured and predicted phases of these elements, in the same method. Most of those were relaxed by a learned potential and then loosely by DFT, which in a few left the potential's cell as it was.", "In our tests the cohesive energies of 22 transition metals missed by 0.4 eV per atom on average, and a compound carries its elements' errors in proportion.", "The states at the Fermi level are averaged over about 0.1 eV.", "Our list of phases has no other structure of this formula, so none was compared."], "structure": {"cell": {"a": 4.09, "c": 12.366}, "sites": [["Ba", "2a", 0, 0, 0], ["Ru", "4b", 0, 0.5, 0.2427], ["As", "2a", 0, 0, 0.3478], ["P", "2a", 0, 0, 0.6564]], "relaxed_in": "r²SCAN", "before_relaxation": {"source": "a calculated one from the Open Quantum Materials Database", "space_group": "I4mm", "cell": {"a": 4.129, "c": 12.315}, "sites": [["Ba", "2a", 0, 0, 0], ["Ru", "4b", 0, 0.5, 0.2432], ["As", "2a", 0, 0, 0.3494], ["P", "2a", 0, 0, 0.6554]]}}, "values": {"formation_energy_eV_per_atom": -0.95, "energy_above_hull_meV_per_atom": 0, "cohesive_energy_eV_per_atom": 5.13, "band_gap_eV": 0.0, "states_at_fermi_level_per_eV_per_atom": 0.34, "unenhanced_sommerfeld_coefficient_mJ_per_K2_per_mol_of_atoms": 0.8, "density_g_per_cm3": 7.15, "volume_Å3_per_atom": 20.69, "magnetic_order": "none", "dimensions_of_bonding": 3, "is_polar": true, "nearest_neighbours_Å": {"Ru–P": 2.31, "Ru–As": 2.42, "Ba–As": 3.45}, "neighbours": {"Ba": "4 As at 3.45 Å and 4 P at 3.48 Å [BaAs₄P₄ cube]", "Ru": "2 P at 2.31 Å, 2 As at 2.42 Å and 4 Ru at 2.89 Å [RuP₂As₂ tetrahedron, angles 104 to 125°]", "As": "4 Ru at 2.42 Å and 4 Ba at 3.45 Å", "P": "4 Ru at 2.31 Å and 4 Ba at 3.48 Å"}, "shortest_distances_of_other_pairs_Å": {"Ba–Ru": 3.63}, "lowest_mixture_of_other_formulas": [{"formula": "BaRu2As2", "space_group": "I4/mmm", "share_of_atoms": 0.5, "formation_energy_eV_per_atom": -0.813, "structure_is_from": "the Materials Project"}, {"formula": "BaRu2P2", "space_group": "I4/mmm", "share_of_atoms": 0.5, "formation_energy_eV_per_atom": -1.083, "structure_is_from": "the Materials Project"}], "energy_above_that_mixture_meV_per_atom": -2}, "notes_on_the_results": {"notes": ["Through its 4 As and 4 P, Ba shares faces with 4 Ba, edges with 4 Ba and 8 Ru, and corners with 16 Ru. Through its 2 As and 2 P, Ru shares edges with 4 Ba and 4 Ru, and corners with 8 Ba and 4 Ru (Ru–P/As–Ru 115 to 125°).", "The formation energy is relative to bcc Ba, hcp Ru, black As (not its usual form) and black P (measured enthalpies usually start from red P or else from white P, which lies higher).", "The relaxed crystal is itself among the listed phases, one from OQMD.", "No lower state came from starting with parallel spins."]}, "run_times": {"relaxation_and_ground_state": ["The learned potential PET-MAD, first guess at the structure, which DFT may not use (5 atoms): 13 s on 4 vCPUs (AMD EPYC).", "r²SCAN single point, 5 runs (5 atoms): from 7 s (288 k-points, light settings) to 13 s (864 k-points) on 4 vCPUs (AMD EPYC), summing to 50 s.", "r²SCAN relaxation (5 atoms, 400 k-points, 5 steps): 16 s on 4 vCPUs (AMD EPYC).", "r²SCAN single point with band energies (5 atoms, 400 k-points, bands at 187 k-points): 24 s on 4 vCPUs (AMD EPYC).", "Together these used 6.9 vCPU-minutes."]}}